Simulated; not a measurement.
{"formula": "Ba3LaInW2O12", "space_group": "R3m", "property": "Bader charges", "method": {"name": "r²SCAN, with Bader's analysis of the density", "program": "our DFT code", "known_error": "In our tests on over 100 crystals, our DFT code's and VASP's mean charges of an element differed by 0.01 e in the median, and by about 0.3 e at most, in perchlorates, where our DFT code's match a calculation with all the electrons."}, "notes": ["Sites are numbered by element in the order of the structure's list, and are given only where an element's atoms differ by 0.05 e or more.", "A Bader charge is not an oxidation state: in a salt it's usually smaller, and in an alloy it also counts how the atoms share the space.", "Our own script averages the atoms' charges, and gives any maximum of the density on a bond between two like atoms of a non-metal or metalloid to those atoms.", "The values leave out spin–orbit coupling.", "The remaining notes are on the crystal's structure and ground state.", "In a wide-gap oxide of Ti, V, Nb, Ta, Mo or W, the gap in r²SCAN is typically 0 to 15% below the measured edge of absorption, by our tests."], "values": {"mean_charges_e": {"Ba": 1.6, "La": 2.25, "In": 2.0, "W": 3.1, "O": -1.27}, "charges_of_unlike_sites_e": {"O1": -1.32, "O2": -1.21, "O3": -1.22, "O4": -1.34}, "mean_basin_volumes_Å3": {"Ba": 21.0, "La": 19.4, "In": 10.8, "W": 8.5, "O": 12.6}}, "structure": {"cell": {"a": 5.733, "c": 27.614}, "sites": [["Ba", "3a", 0, 0, 0], ["Ba", "3a", 0, 0, 0.158], ["Ba", "3a", 0, 0, 0.5793], ["La", "3a", 0, 0, 0.4293], ["In", "3a", 0, 0, 0.2892], ["W", "3a", 0, 0, 0.7119], ["W", "3a", 0, 0, 0.8657], ["O", "9b", 0.1577, 0.8423, 0.9093], ["O", "9b", 0.161, 0.839, 0.7457], ["O", "9b", 0.1711, 0.8289, 0.4969], ["O", "9b", 0.1738, 0.8262, 0.3343]], "relaxed_in": "r²SCAN", "starting_structure": "a calculated one from the Materials Project"}, "ground_state": {"method": "r²SCAN", "program": "our DFT code", "energy_above_hull_meV_per_atom": 50, "magnetic_order": "none"}, "run_times": {"this_property": ["Our DFT code, r²SCAN single point with Bader charges (19 atoms, 196 k-points): 39 s on 4 vCPUs (AMD EPYC)."]}}